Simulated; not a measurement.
{"formula": "Pr2Mn3Sb4S12", "space_group": "P-1", "property": "Bader charges", "method": {"name": "r²SCAN, with Bader's analysis of the density", "program": "our DFT code", "known_error": "In our tests on ten compounds of lanthanides with 4f in the core, our DFT code's charge on the lanthanide was 0.03 to 0.08 e higher than VASP's, and no other element's differed by more."}, "notes": ["Sites are numbered by element in the order of the structure's list, and are given only where an element's atoms differ by 0.05 e or more.", "A Bader charge is not an oxidation state: in a salt it's usually smaller, and in an alloy it also counts how the atoms share the space.", "Our own script averages the atoms' charges, and gives any maximum of the density on a bond between two like atoms of a non-metal or metalloid to those atoms.", "The values leave out spin–orbit coupling.", "The remaining notes are on the crystal's structure and ground state.", "Pr is calculated as trivalent, with its 4f electrons held in the core, so their moment and levels are left out. Its PAW file is pslibrary's, regenerated with an added f projector that was set by agreement with VASP.", "The ground state's values with spin–orbit coupling are our DFT code's without it, plus the changes that VASP finds in r²SCAN, since our DFT code can't add it with our PAW files that hold 4f electrons in the core.", "r²SCAN can choose the wrong magnetic order, or give one to a crystal that really has none."], "caution": "The crystal's structure or ground state is in some doubt; see the notes after the results.", "values": {"mean_charges_e": {"Pr": 1.96, "Mn": 1.27, "Sb": 1.29, "S": -1.08}, "charges_of_unlike_sites_e": {"Sb1": 1.32, "Sb2": 1.26, "S1": -0.96, "S2": -1.01, "S3": -1.13, "S4": -1.14, "S5": -1.11, "S6": -1.09}, "mean_basin_volumes_Å3": {"Pr": 19.2, "Mn": 11.9, "Sb": 22.1, "S": 26.0}}, "structure": {"cell": {"a": 3.925, "b": 10.238, "c": 12.189, "alpha": 93.56, "beta": 98.19, "gamma": 100.91}, "sites": [["Pr", "2i", 0.1187, 0.3441, 0.861], ["Mn", "1a", 0, 0, 0], ["Mn", "2i", 0.2297, 0.9952, 0.3831], ["Sb", "2i", 0.2702, 0.7378, 0.8199], ["Sb", "2i", 0.4735, 0.6653, 0.4494], ["S", "2i", 0.0953, 0.4722, 0.6493], ["S", "2i", 0.136, 0.0842, 0.1967], ["S", "2i", 0.1847, 0.8629, 0.5442], ["S", "2i", 0.2633, 0.439, 0.1038], ["S", "2i", 0.4139, 0.8223, 0.0224], ["S", "2i", 0.4864, 0.195, 0.709]], "relaxed_in": "r²SCAN", "starting_structure": "a measured one from the Crystallography Open Database"}, "ground_state": {"method": "r²SCAN", "program": "our DFT code", "energy_above_hull_meV_per_atom": 9, "magnetic_order_without_4f_moments": "antiferromagnetic"}, "notes_on_the_results": {"notes": ["The remaining notes are on the crystal's structure and ground state.", "The crystal's relaxation began in space group C2/m with 21 atoms in the primitive cell, and didn't keep that symmetry.", "Without a U, the gap in r²SCAN of a compound with moments on an open d shell can be several times too narrow."]}, "run_times": {"this_property": ["Our DFT code, r²SCAN single point with Bader charges (42 atoms, 48 k-points, spin-polarised): 2.0 min on 16 vCPUs (AMD EPYC)."]}}